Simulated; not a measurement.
{"formula": "Sr6SbAs2P", "space_group": "P2_1/c", "property": "Bader charges", "method": {"name": "r²SCAN+rVV10, with Bader's analysis of the density", "program": "our DFT code", "known_error": "In our tests on over 100 crystals, our DFT code's and VASP's mean charges of an element differed by 0.01 e in the median, and by about 0.3 e at most, in perchlorates, where our DFT code's match a calculation with all the electrons."}, "notes": ["A Bader charge is not an oxidation state: in a salt it's usually smaller, and in an alloy it also counts how the atoms share the space.", "Our own script averages the atoms' charges, and gives any maximum of the density on a bond between two like atoms of a non-metal or metalloid to those atoms.", "The values leave out spin–orbit coupling.", "The remaining notes are on the crystal's structure and ground state.", "The gap in r²SCAN+rVV10 is typically 20 to 30% too narrow, by our tests."], "structure": {"cell": {"a": 7.833, "b": 8.307, "c": 13.471, "beta": 123.64}, "sites": [["Sr", "4e", 0.1329, 0.1625, 0.4569], ["Sr", "4e", 0.2088, 0.7059, 0.3915], ["Sr", "4e", 0.4165, 0.1011, 0.2628], ["Sb", "2a", 0, 0, 0], ["As", "4e", 0.2098, 0.0623, 0.7244], ["P", "2d", 0.5, 0, 0.5]], "relaxed_in": "r²SCAN+rVV10", "starting_structure": "a calculated one from the Alexandria database"}, "values": {"mean_charges_e": {"Sr": 1.39, "Sb": -2.06, "As": -2.09, "P": -2.12}, "mean_basin_volumes_Å3": {"Sr": 23.6, "Sb": 63.6, "As": 56.0, "P": 48.0}}, "ground_state": {"method": "r²SCAN+rVV10", "program": "our DFT code", "energy_above_hull_meV_per_atom": 97, "magnetic_order": "none"}, "run_times": {"this_property": ["Our DFT code, r²SCAN+rVV10 single point with Bader charges (20 atoms, 60 k-points): 22 s on 16 vCPUs (AMD EPYC)."]}}